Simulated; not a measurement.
{"formula": "Ba10Bi7Sb3O30", "space_group": "P-1", "property": "point defect", "of": {"defect": "O vacancy", "site": ["O", "2i", 0.3711, 0.5729, 0.1238]}, "method": {"name": "DD-RSH-CAM supercell at one k-point, with the atoms held where r²SCAN left them after a search in PBEsol, and corrected for its size", "program": "VASP 6.6.1, with our DFT code for the band gap and the permittivities, and pydefect 0.10.1 for the correction", "known_error": "Seven anion vacancies' levels were 0.2 eV from measured ones on average."}, "notes": ["Charges from +2 to −2 were calculated, in a supercell of 100 atoms whose images lie 10.5 Å apart. There, at one mean-value k-point, away from Γ, VASP relaxed 18 defect structures with PBEsol, and then, with r²SCAN, the best at each charge that the defect held. A relaxation stops, often at its first step in the second functional, once it is predicted to gain under 4 meV more in the first or 8 meV in the second, and that gain is counted. One that runs out of steps may have up to 50 meV left. The size correction (after Kumagai and Oba) uses a static permittivity of 29 to 35 by axis. Of three sites it is on the one that is lowest at a charge of 0, by 0.65 and 0.99 eV in PBEsol. Its other charges were started only there, and on another site its levels may differ. Of the 15 sites that O has, only three were calculated.", "VASP then ran DD-RSH-CAM on four of the defect's structures and on the perfect cell, with the atoms held. Those are the states that were stable in r²SCAN or might become so, and the hybrid hasn't tested any other charge. The valence-band top is the perfect cell's highest level, moved by r²SCAN's step from its k-point to the true top, and the gap of 1.9 eV is DD-RSH-CAM's by our DFT code. These values leave out spin–orbit coupling, which narrows the ground state's gap by 0.10 eV. DD-RSH-CAM's share of exact exchange falls from 100% at short range to 17% at long range, which is the inverse of the crystal's electronic permittivity, and is half way between at 0.4 Å.", "In our tests on nine oxides of Zn, Cd or main-group metals, DD-RSH-CAM's gap was always wider than the measured one, by 0.7 eV on average. So this gap may be too wide, and levels may lie nearer one edge or both than is given."], "caution": "Some of these results are doubtful; see the notes after them.", "values": {"host_band_gap_eV": 1.93, "stable_charges": null, "transition_levels": [{"charges": "+2/0", "above_valence_band_eV": null, "below_conduction_band_eV": null}, {"charges": "0/-2", "above_valence_band_eV": null, "below_conduction_band_eV": null}]}, "structure": {"cell": {"a": 6.1, "b": 10.535, "c": 13.719, "alpha": 74.85, "beta": 76.59, "gamma": 73.22}, "sites": [["Ba", "2i", 0.0001, 0.25, 0.7437], ["Ba", "2i", 0.204, 0.1497, 0.4513], ["Ba", "2i", 0.2004, 0.6545, 0.945], ["Ba", "2i", 0.3946, 0.0508, 0.1533], ["Ba", "2i", 0.4054, 0.553, 0.6477], ["Bi", "1a", 0, 0, 0], ["Bi", "2i", 0.1951, 0.3995, 0.2023], ["Bi", "2i", 0.3973, 0.8006, 0.4022], ["Bi", "2i", 0.399, 0.3007, 0.8996], ["Sb", "1g", 0, 0.5, 0.5], ["Sb", "2i", 0.1989, 0.9017, 0.6993], ["O", "2i", -0.0101, 0.7774, 0.7216], ["O", "2i", 0.0548, 0.9415, 0.352], ["O", "2i", 0.0799, 0.9306, 0.8433], ["O", "2i", 0.118, 0.4745, 0.3561], ["O", "2i", 0.1486, 0.4739, 0.8412], ["O", "2i", 0.1622, 0.1796, 0.9225], ["O", "2i", 0.1994, 0.6306, 0.4775], ["O", "2i", 0.2741, 0.3312, 0.0514], ["O", "2i", 0.2601, 0.3455, 0.548], ["O", "2i", 0.3183, 0.8732, 0.5558], ["O", "2i", 0.3493, 0.8711, 0.043], ["O", "2i", 0.3711, 0.5729, 0.1238], ["O", "2i", 0.4032, 0.03, 0.6754], ["O", "2i", 0.4523, 0.7458, 0.7496], ["O", "2i", 0.4759, 0.7319, 0.2515]], "relaxed_in": "r²SCAN", "starting_structure": "a guess, made by putting other elements into another crystal's structure, and relaxing or resizing it with learned potentials"}, "ground_state": {"method": "r²SCAN", "program": "our DFT code", "energy_above_hull_meV_per_atom": 2, "magnetic_order": "none"}, "notes_on_the_results": {"notes": ["As the Fermi level rises through the gap, the defect's charge seems to go from +2 to 0, then −2. (+2/0) isn't settled: at a charge of +1, its electron might trap itself in so polar a crystal, and no distortion that would trap it was calculated. Whatever that state's energy, the charges +2 and 0 cross 0.51 eV above the valence-band top and 1.42 eV below the conduction-band bottom. The charge of 0 may not be stable at all, since the state at a charge of +1 may lie lower. (0/−2) isn't settled, and came out 1.21 eV above the valence-band top and 0.72 eV below the conduction-band bottom. It takes more than one electron at once (negative U), and there the charge −1 lies 0.21 eV higher.", "Counting from the valence-band top, the study from r²SCAN's energies, in HSE06's gap of 1.5 eV, has (+2/0) unsettled at 0.43 eV; (0/−2) at 1.12 eV. That puts (0/−2) 0.33 eV below HSE06's conduction-band bottom.", "At a charge of 0, its 2 nearest Bi (at first 2.12 to 2.28 Å away) move about 0.05 Å inwards. At a charge of −2, its 2 nearest Bi (at first 2.12 to 2.28 Å away) move about 0.05 Å inwards. At a charge of +2, its 2 nearest Bi (at first 2.12 to 2.28 Å away) move about 0.05 Å outwards.", "At a charge of +2, DD-RSH-CAM leaves a force of 0.9 eV/Å, net of any in the perfect cell, on an atom, so that state might gain up to some tenths of an eV by relaxing.", "The study in r²SCAN has these doubts, which the hybrid hasn't tested. A separate search, for the crystal's doping limits, found this defect lower, with a formation energy at the valence-band top of 5.81 eV at a charge of −4, though perhaps on another site. So a stable charge or a level may be missing or wrong here.", "The remaining notes are on the crystal's structure and ground state.", "At its size, the gap in r²SCAN is typically 20 to 40% too narrow, by our tests, and can be under half the real one."]}, "run_times": {"this_property": ["Our DFT code, r²SCAN DFPT permittivity and Born charges with their ground state (50 atoms, 30 k-points, further k-points of its own for the field's response): 9.4 min on 16 vCPUs (Intel Xeon).", "Our DFT code, RPA@r²SCAN dielectric matrix at one q-point with its ground state (50 atoms, 2 k-points, 3,349 empty bands, 100 eV screening cutoff): 4.6 min on 16 vCPUs (Intel Xeon).", "Our DFT code, DD-RSH-CAM single point (50 atoms, 8 k-points): 5.6 min on 32 vCPUs (Intel Xeon).", "Our DFT code, DD-RSH-CAM's screened stand-in single point with band energies (50 atoms, 8 k-points, bands at 6 k-points): 12 min on 32 vCPUs (Intel Xeon).", "Our DFT code, r²SCAN single point (50 atoms, 16 k-points): 26 s on 16 vCPUs (Intel Xeon).", "Our DFT code, HSE06 single point with band energies (50 atoms, 8 k-points, bands at 6 k-points): 12 min on 32 vCPUs (Intel Xeon).", "Our DFT code, r²SCAN single point with band energies (50 atoms, 30 k-points, bands at 4 k-points): 21 s on 16 vCPUs (AMD EPYC).", "Our DFT code, r²SCAN DFPT Γ-point phonons, permittivity and Born charges with their ground state (50 atoms, 30 k-points, further k-points of its own for the field's response): 12 min on 16 vCPUs (AMD EPYC).", "pydefect, finite-size charge corrections, 20 runs: 2 to 4 s each on 4 vCPUs, summing to 49 s.", "Its runs, timed or not, include those on the perfect crystal, and the semilocal search for the defect's structures."]}}